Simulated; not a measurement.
{"material": "amorphous Ta₅₉Sc₂₃Ti₁₃La₅ oxide", "nominal_atomic_percent": {"La": 1.58, "O": 68.3, "Sc": 7.29, "Ta": 18.7, "Ti": 4.12}, "how_its_cells_were_made": "The learned potential PET-MAD-S 1.6 cooled 6 melts of about 100 atoms (starting temperature 3900 to 4400 K) at 87 to 96 K/ps, with its pressure corrected to DFT's, to 45% of their starting temperature, and then to 300 K in a few ps. VASP, in r²SCAN+rVV10 without spin, then relaxed each glass's atoms and volume at 0 K. Springs kept the hot anions from pairing. So fast a quench leaves more disorder than a real glass has, and the composition may really crystallise or unmix.", "cell": "Number 4 of 6. One cell's values scatter about the glass's.", "atoms_in_the_cell": {"La": 1, "O": 67, "Sc": 7, "Ta": 18, "Ti": 5}, "structure": {"method": "A learned potential's quench, last relaxed in r²SCAN+rVV10 by our DFT code.", "cubic_cell_side_angstrom": 10.744, "positions_angstrom": {"La": [[6.39, 6.29, 0.25]], "O": [[9.66, 0.42, 5.45], [5.16, 10.53, 6.99], [7.8, 9.59, 7.03], [8.1, 7.7, 1.6], [5.14, 7.4, 8.53], [3.97, 8.08, 4.18], [1.59, 0.21, 9.43], [0.96, 9.35, 3.57], [3.7, 5.4, 7.89], [8.15, 6.54, 3.92], [7.13, 1.51, 6.06], [9.38, 10.73, 10.27], [8.92, 3.52, 8.52], [10.4, 7.42, 5.04], [6.23, 1.95, 1.62], [4.82, 4.48, 0.65], [7.09, 10.39, 1.11], [10.6, 6.96, 2.17], [8.28, 2.34, 0.29], [7.17, 3.58, 4.03], [5.48, 10.4, 9.79], [2.63, 7.01, 2.54], [8.71, 9.43, 4.12], [0.27, 9.14, 7.37], [7.38, 4.65, 1.84], [1.4, 3.33, 5.96], [2.99, 8.92, 9.05], [1.71, 6.88, 7.65], [8.59, 1.23, 3.14], [4.34, 9.65, 1.87], [3.58, 4.64, 2.88], [3.36, 1.19, 0.22], [0.88, 1.18, 4.38], [6.0, 3.64, 6.97], [1.83, 2.91, 3.0], [4.01, 2.22, 5.44], [6.15, 10.21, 4.45], [0.85, 4.93, 1.21], [5.53, 6.46, 2.61], [2.02, 9.28, 1.05], [4.13, 1.73, 2.68], [0.28, 2.29, 10.44], [1.8, 0.73, 6.65], [1.69, 3.76, 8.59], [7.0, 5.59, 8.77], [1.72, 6.5, 10.21], [3.51, 1.89, 8.32], [3.0, 9.02, 6.48], [5.7, 7.97, 6.26], [9.43, 3.01, 5.81], [2.6, 3.39, 0.36], [9.8, 9.58, 1.98], [9.75, 3.37, 2.29], [5.44, 2.38, 10.06], [10.31, 8.35, 10.58], [9.18, 7.26, 7.8], [5.46, 5.53, 4.98], [3.32, 10.5, 4.15], [9.43, 5.7, 10.1], [0.37, 0.98, 1.89], [7.55, 1.13, 8.84], [4.05, 6.86, 0.01], [10.41, 1.42, 7.9], [7.89, 5.23, 6.43], [10.66, 5.35, 7.12], [7.39, 8.4, 9.82], [2.67, 5.61, 5.41]], "Sc": [[0.42, 10.3, 0.38], [6.22, 9.16, 8.3], [3.69, 10.0, 10.71], [5.71, 5.77, 7.11], [5.07, 1.85, 7.12], [2.98, 5.43, 1.07], [5.65, 0.2, 2.6]], "Ta": [[0.21, 1.86, 6.13], [0.69, 3.06, 1.56], [3.32, 7.02, 8.99], [8.78, 5.41, 8.22], [1.83, 4.9, 7.07], [0.04, 6.56, 0.31], [8.39, 9.16, 0.44], [9.46, 7.77, 3.4], [7.81, 10.54, 5.53], [9.25, 1.83, 9.39], [3.83, 6.04, 3.99], [10.15, 0.18, 3.39], [2.64, 8.92, 2.84], [7.59, 3.42, 5.83], [4.66, 9.29, 5.57], [1.86, 9.94, 7.68], [2.9, 1.66, 4.1], [2.23, 2.14, 9.59]], "Ti": [[4.52, 2.75, 0.91], [7.97, 2.89, 2.07], [6.76, 5.5, 3.45], [10.68, 7.34, 6.84], [6.59, 1.09, 10.44]]}}, "density": {"method": "The volume that VASP's r²SCAN+rVV10 gave after the learned potential's quench.", "known_error": "It was 4% from the measured density (root mean square) in 45 oxide glasses and dense films.", "g_per_cm3": 6.72}, "thermal_conductivity": {"method": "Calculated by the harmonic theory of Allen and Feldman, in r²SCAN+rVV10 without spin, by our plane-wave PAW DFT code. That relaxed the cell's atoms again at its volume, to 0.003 eV/Å, and found its force constants by perturbation theory, at 500 eV and Γ. They were interpolated to 4×4×4 wavevectors, with the long-ranged forces of the Born charges. A mode's diffusivity sums its couplings to the others by the heat flux, and we gave that sum's delta function a Gaussian's standard deviation of 1.2 meV, which is four spacings of the lower half of the modes. The modes have Bose–Einstein statistics, and the structure is frozen at every temperature. Anharmonicity, the long free paths of sound waves, any electrons' heat and a film's interfaces are left out.", "known_error": "It usually reads low, and it failed its check on films. For about 55 bulk oxide glasses at room temperature, it gave a median 0.8 of the measured value, and 0.65 to 1.1 for eight in ten. About a quarter of those were measured as diffusivities, which we multiplied by our own heat capacities. For 19 oxide and nitride films the median was 0.8 too, but that range was 0.5 to 1.6, and it predicted the changes between one laboratory's films no better than assuming none. In–Zn and In–Ga–Zn oxides read 0.45 to 0.75, and no oxide of Hf or Zr could be checked. Other temperatures are nearly unchecked, and the cold values can be much lower still, as Si₃N₄'s was at 100 K.", "at_300_k_w_per_m_k": 0.862, "along_x_y_and_z_at_300_k_w_per_m_k": [0.876, 0.872, 0.838], "by_temperature_w_per_m_k": {"100 K": 0.42, "150 K": 0.587, "200 K": 0.709, "250 K": 0.797, "300 K": 0.862, "400 K": 0.945, "500 K": 0.992, "600 K": 1.02}}, "dielectric_response": {"method": "Perturbation theory in r²SCAN+rVV10 by our DFT code, on a shifted 2×2×2 mesh, with the ions' part from the harmonic modes at Γ. One soft mode can dominate that part in a cell.", "known_error": "These weren't themselves checked against measurements. In 356 oxide cells both constants were a median 2% above those of a method in VASP, whose static constant erred by about 25% against measured oxides. That one was 1.6 to 1.8 times too high for five of nine films with much La or Zr, and only 0.4 to 0.6 of the four highest measured constants, those of Nb₂O₅, SrTa₂O₆, LaLuO₃ and a bismuth borate.", "electronic_dielectric_constant": 4.63, "static_dielectric_constant": 22.9, "mean_born_charges_e": {"La": 4.65, "O": -2.54, "Sc": 4.1, "Ta": 6.25, "Ti": 4.91}}, "run_times": ["r²SCAN+rVV10 relaxation, perturbation theory with a field and Allen–Feldman sums in our DFT code (98 atoms): 544 s on 16 vCPUs (AMD EPYC)."]}